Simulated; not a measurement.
{"material": "amorphous Hf₀.₉B₀.₁O₁.₉₅ on Si", "family": "amorphous insulators on silicon, germanium and other cubic channels", "design": {"channel": "Si", "host": "Hf", "guest": "B", "share": 0.1, "nitrogen": 0}, "what": "one periodic stack of amorphous Hf₀.₉B₀.₁O₁.₉₅ and Si(001), with two interfaces", "formula": "Hf34B4O90Si88", "method": "A stack is periodic, with two abrupt interfaces on Si(001), and has no native oxide, interlayer, hydrogen or fixed charge. The insulator has just enough extra anions to take the electrons of the faces' cut bonds. The insulator was melted and quenched between the faces by the learned potential PET-MAD, with every mass set to 25 u, under restraints that keep the channel whole, its back bonds free of anions, the anions apart and the film unpolarised. Then r²SCAN relaxed it for up to about eight steps at one k-point, with the channel's inner planes held, and lined up the two sides by the potentials at their atoms. The insulator's edges are medians over 6 cells of the glass alone, which PET-MAD quenched and r²SCAN relaxed. They are from PBE0 with 1/ε∞ of exact exchange, in one snapshot of PET-MAD's zero-point and 300 K vibrations. The channel's edges are HSE06's at r²SCAN's lattice, with the valence edge raised as spin–orbit coupling raises r²SCAN's. The code is our DFT code, but for the channel's lattice and spin–orbit shift and the glass's ε∞, which are VASP's.", "check_against_measurements": {"summary": "This method failed its check, against internal photoemission from one group on 12 channels and photoemission from seven groups on silicon. Between channels, a change in the insulator's conduction edge over the channel's valence edge was 0.68 eV off (root mean square), where 0.5 was allowed and predicting no change gives 0.70. A change of insulator was 0.69 eV off for electrons, against 0.64, and 0.87 for holes, against 0.92. Without silica, both were about twice as far off as predicting no change. Against internal photoemission, the conduction edges of insulators other than silica lay 0.5 eV too low on silicon, on average, and 0.5 eV too high on germanium. Barriers for holes were 0.7 eV too high on average, and Al₂O₃'s and HfO₂'s on silicon 0.9 to 2.3 eV too high. Nine of the alloy channels weren't compared, SiGe among them. The channel's gap, which the barrier for electrons subtracts, is unchecked, as are the density, the permittivity and the bonds.", "properties": {}}, "caveats": ["The potential feels no long-range field, and it sets where the ions near the interface end up, and so the interface's dipole. Melting eight pairs again in r²SCAN moved their mean barriers by up to 0.7 eV, and the standard errors leave that out.", "A stack has a gap if r²SCAN gives it over 0.3 eV at its one k-point. The others are averaged in, and the mean is unsound if they are the majority.", "By our own rule, a cell is partly crystallised if its cations' strongest Bragg peak is over half a perfect crystal's. Glassy ones have 0.15 to 0.4 of it, and some lie between.", "The hybrid's gaps of these glasses can miss those of real films by about 2 eV either way. Silica's is 9.9 eV against a measured 8.9 (Afanas'ev and Stesmans, 2000)."], "against_photoemission": "This very pair wasn't compared. In the check's HfO₂ on Si, the insulator's conduction edge over the channel's valence edge is 0.65 eV below the median of 3 series of measurements (whose values span 0.1 eV), and the barrier for holes is 1.12 eV above the median of 6 series of measurements (whose values span 0.6 eV). In the check's Hf₀.₉Si₀.₁O₂ on Si, the insulator's conduction edge over the channel's valence edge is 0.25 eV below one group's measured value, and the barrier for holes is 0.63 eV above one group's measured value. This design may miss by another amount.", "this_stack": {"electron_barrier_ev": 1.617, "hole_barrier_ev": 3.537, "r2scan_gap_at_one_k_point_ev": 1.105}, "mean_of_all_stacks": {"electron_barrier_ev": 1.274, "hole_barrier_ev": 3.879, "percent_with_a_gap": 100.0}, "partly_crystallised": false, "strongest_bragg_peak_of_the_cations": 0.248, "mean_atom_of_the_channel_faces": {"bonds_to_insulator_anions": 2.0, "bonds_to_insulator_cations": 0.0, "bonds_along_the_face": 0.0, "share_with_under_four_bonds": 0.0}, "largest_force_left_ev_angstrom": 0.12, "quench_ps": 13.8, "structure_from_learned_potential": {"lattice_angstrom": [[10.88, 0.0, 0.0], [0.0, 10.88, 0.0], [0.0, 0.0, 29.84]], "sites_fractional": [["Si", 0.9636, 0.9677, 0.4537], ["Si", 0.2789, 0.2716, 0.456], ["Si", 0.9693, 0.4586, 0.4561], ["Si", 0.2667, 0.7618, 0.4566], ["Si", 0.4679, 0.9751, 0.459], ["Si", 0.7533, 0.2608, 0.456], ["Si", 0.4723, 0.4916, 0.4611], ["Si", 0.7577, 0.7633, 0.4631], ["Si", 0.1231, 0.367, 0.4111], ["Si", 0.3774, 0.1241, 0.4108], ["Si", 0.1174, 0.8657, 0.4118], ["Si", 0.373, 0.6246, 0.4097], ["Si", 0.6177, 0.3812, 0.4137], ["Si", 0.8636, 0.1192, 0.4104], ["Si", 0.6178, 0.8691, 0.4145], ["Si", 0.8678, 0.6197, 0.4158], ["Si", 0.9969, 0.2429, 0.3653], ["Si", 0.2451, 0.9983, 0.3665], ["Si", 0.9945, 0.7413, 0.3663], ["Si", 0.2455, 0.4982, 0.3653], ["Si", 0.5012, 0.2508, 0.3656], ["Si", 0.7408, 0.9939, 0.3656], ["Si", 0.4999, 0.7478, 0.3651], ["Si", 0.7458, 0.5003, 0.3666], ["Si", 0.125, 0.125, 0.319], ["Si", 0.375, 0.375, 0.319], ["Si", 0.125, 0.625, 0.319], ["Si", 0.375, 0.875, 0.319], ["Si", 0.625, 0.125, 0.319], ["Si", 0.875, 0.375, 0.319], ["Si", 0.625, 0.625, 0.319], ["Si", 0.875, 0.875, 0.319], ["Si", 0.0, 0.0, 0.2734], ["Si", 0.25, 0.25, 0.2734], ["Si", 0.0, 0.5, 0.2734], ["Si", 0.25, 0.75, 0.2734], ["Si", 0.5, 0.0, 0.2734], ["Si", 0.75, 0.25, 0.2734], ["Si", 0.5, 0.5, 0.2734], ["Si", 0.75, 0.75, 0.2734], ["Si", 0.125, 0.375, 0.2279], ["Si", 0.375, 0.125, 0.2279], ["Si", 0.125, 0.875, 0.2279], ["Si", 0.375, 0.625, 0.2279], ["Si", 0.625, 0.375, 0.2279], ["Si", 0.875, 0.125, 0.2279], ["Si", 0.625, 0.875, 0.2279], ["Si", 0.875, 0.625, 0.2279], ["Si", 0.0, 0.25, 0.1823], ["Si", 0.25, 0.0, 0.1823], ["Si", 0.0, 0.75, 0.1823], ["Si", 0.25, 0.5, 0.1823], ["Si", 0.5, 0.25, 0.1823], ["Si", 0.75, 0.0, 0.1823], ["Si", 0.5, 0.75, 0.1823], ["Si", 0.75, 0.5, 0.1823], ["Si", 0.125, 0.125, 0.1367], ["Si", 0.375, 0.375, 0.1367], ["Si", 0.125, 0.625, 0.1367], ["Si", 0.375, 0.875, 0.1367], ["Si", 0.625, 0.125, 0.1367], ["Si", 0.875, 0.375, 0.1367], ["Si", 0.625, 0.625, 0.1367], ["Si", 0.875, 0.875, 0.1367], ["Si", 0.0011, 0.0043, 0.0902], ["Si", 0.2511, 0.2468, 0.0912], ["Si", 0.0022, 0.5039, 0.0928], ["Si", 0.2466, 0.7519, 0.091], ["Si", 0.5032, 0.9989, 0.089], ["Si", 0.7505, 0.2478, 0.0906], ["Si", 0.5048, 0.4997, 0.0922], ["Si", 0.745, 0.7547, 0.0917], ["Si", 0.1348, 0.3856, 0.0488], ["Si", 0.3739, 0.1221, 0.0439], ["Si", 0.1289, 0.8843, 0.0441], ["Si", 0.3797, 0.627, 0.0491], ["Si", 0.6312, 0.3779, 0.0457], ["Si", 0.8788, 0.1298, 0.043], ["Si", 0.6302, 0.8752, 0.0409], ["Si", 0.8789, 0.6361, 0.0502], ["Si", 0.9944, 0.2835, 0.0053], ["Si", 0.2761, 0.9768, 0.9943], ["Si", 0.9862, 0.7717, 0.0032], ["Si", 0.286, 0.4815, 0.0028], ["Si", 0.486, 0.2674, 0.0034], ["Si", 0.7805, 0.9809, 0.9962], ["Si", 0.479, 0.7618, 0.0004], ["Si", 0.7817, 0.4923, 0.006], ["Hf", 0.1044, 0.643, 0.7276], ["O", 0.2511, 0.5502, 0.701], ["Hf", 0.0372, 0.4269, 0.8329], ["O", 0.1558, 0.8685, 0.8335], ["O", 0.5063, 0.0145, 0.6082], ["O", 0.2245, 0.4697, 0.5716], ["Hf", 0.9306, 0.99, 0.6985], ["Hf", 0.7041, 0.5701, 0.8125], ["O", 0.6875, 0.4012, 0.7835], ["O", 0.5195, 0.0146, 0.8868], ["O", 0.5441, 0.2048, 0.9597], ["O", 0.0147, 0.524, 0.6025], ["O", 0.8765, 0.0504, 0.7596], ["O", 0.269, 0.6919, 0.6118], ["O", 0.0468, 0.5023, 0.7684], ["Hf", 0.4475, 0.6521, 0.894], ["O", 0.7639, 0.0873, 0.5774], ["O", 0.514, 0.265, 0.577], ["Hf", 0.2489, 0.2022, 0.6845], ["O", 0.9465, 0.7595, 0.8932], ["O", 0.2339, 0.0125, 0.9429], ["Hf", 0.1272, 0.1446, 0.9093], ["O", 0.0438, 0.2517, 0.8622], ["O", 0.9868, 0.0416, 0.8954], ["O", 0.3269, 0.5243, 0.8712], ["O", 0.4553, 0.1842, 0.782], ["O", 0.8063, 0.8572, 0.7124], ["Hf", 0.4797, 0.369, 0.6291], ["Hf", 0.6539, 0.4346, 0.7151], ["Hf", 0.9045, 0.142, 0.6087], ["O", 0.527, 0.9926, 0.6853], ["B", 0.7711, 0.2268, 0.699], ["O", 0.744, 0.022, 0.9446], ["O", 0.4807, 0.8172, 0.8635], ["O", 0.2386, 0.2058, 0.5026], ["Hf", 0.1785, 0.537, 0.6377], ["O", 0.5078, 0.0238, 0.5078], ["O", 0.6358, 0.0395, 0.7889], ["Hf", 0.1569, 0.0719, 0.5364], ["O", 0.8981, 0.326, 0.5998], ["O", 0.9578, 0.2918, 0.7867], ["O", 0.8501, 0.4858, 0.8472], ["O", 0.8417, 0.3358, 0.7], ["Hf", 0.4849, 0.0036, 0.7519], ["Hf", 0.1923, 0.9142, 0.764], ["O", 0.898, 0.9305, 0.8308], ["O", 0.562, 0.2701, 0.8597], ["O", 0.302, 0.0692, 0.7336], ["O", 0.1193, 0.0816, 0.7908], ["O", 0.068, 0.1935, 0.573], ["O", 0.897, 0.3952, 0.9892], ["O", 0.6681, 0.2294, 0.7244], ["O", 0.661, 0.3835, 0.6477], ["O", 0.2096, 0.2944, 0.7404], ["Hf", 0.0568, 0.3911, 0.5603], ["O", 0.8655, 0.3549, 0.4698], ["O", 0.0971, 0.6101, 0.8439], ["O", 0.7766, 0.287, 0.9212], ["O", 0.0237, 0.024, 0.4991], ["Hf", 0.0241, 0.3424, 0.7262], ["O", 0.4603, 0.7592, 0.5649], ["O", 0.2664, 0.112, 0.8625], ["B", 0.3158, 0.4728, 0.8293], ["O", 0.6032, 0.6024, 0.7503], ["Hf", 0.1475, 0.8652, 0.6357], ["Hf", 0.6424, 0.1708, 0.9057], ["O", 0.4772, 0.4468, 0.6998], ["O", 0.0246, 0.4854, 0.6831], ["O", 0.8862, 0.8732, 0.9782], ["Hf", 0.6579, 0.7367, 0.6959], ["O", 0.8636, 0.8679, 0.4724], ["O", 0.0307, 0.4676, 0.9058], ["O", 0.0589, 0.6936, 0.9665], ["O", 0.3069, 0.9156, 0.6559], ["O", 0.8114, 0.7205, 0.8018], ["O", 0.2631, 0.7384, 0.7496], ["O", 0.5958, 0.5871, 0.8628], ["O", 0.2793, 0.7568, 0.9002], ["O", 0.0287, 0.4801, 0.5055], ["O", 0.3826, 0.3709, 0.9908], ["O", 0.7038, 0.719, 0.511], ["O", 0.4945, 0.5603, 0.5099], ["Hf", 0.2734, 0.1921, 0.7965], ["O", 0.0723, 0.2303, 0.9635], ["Hf", 0.1419, 0.6247, 0.9132], ["O", 0.7612, 0.5793, 0.6885], ["O", 0.6906, 0.8814, 0.8679], ["Hf", 0.6353, 0.2271, 0.8023], ["Hf", 0.4028, 0.6019, 0.7338], ["O", 0.7524, 0.5489, 0.9564], ["Hf", 0.6221, 0.6497, 0.5657], ["O", 0.0329, 0.7899, 0.7618], ["B", 0.4894, 0.0664, 0.6502], ["Hf", 0.6002, 0.1268, 0.5509], ["Hf", 0.4496, 0.8296, 0.6271], ["Hf", 0.8543, 0.913, 0.8995], ["O", 0.242, 0.6874, 0.5031], ["O", 0.3606, 0.9431, 0.8], ["O", 0.9796, 0.9782, 0.6311], ["O", 0.7632, 0.5625, 0.5898], ["Hf", 0.3403, 0.6141, 0.5524], ["O", 0.2546, 0.5422, 0.9553], ["O", 0.7732, 0.1572, 0.8441], ["O", 0.3814, 0.8713, 0.9877], ["O", 0.5103, 0.6876, 0.9547], ["O", 0.48, 0.5306, 0.5962], ["O", 0.8145, 0.1315, 0.6724], ["O", 0.37, 0.3836, 0.4723], ["B", 0.5692, 0.9075, 0.8732], ["Hf", 0.8484, 0.4447, 0.9145], ["O", 0.353, 0.881, 0.47], ["O", 0.3759, 0.5182, 0.7933], ["Hf", 0.9476, 0.1247, 0.8215], ["O", 0.2743, 0.3586, 0.6474], ["O", 0.0624, 0.1962, 0.6811], ["Hf", 0.8483, 0.4755, 0.6366], ["O", 0.6872, 0.2094, 0.5001], ["O", 0.4312, 0.1775, 0.6582], ["O", 0.0832, 0.7066, 0.6647], ["O", 0.6335, 0.761, 0.6273], ["O", 0.1906, 0.934, 0.5751], ["Hf", 0.7602, 0.9021, 0.7802], ["O", 0.5958, 0.8415, 0.7527], ["Hf", 0.9979, 0.7591, 0.8275], ["O", 0.4701, 0.7237, 0.6862], ["O", 0.235, 0.3707, 0.8257], ["O", 0.1049, 0.9413, 0.7024], ["Hf", 0.3132, 0.923, 0.8666]]}, "structure_after_r2scan": {"lattice_angstrom": [[10.88, 0.0, 0.0], [0.0, 10.88, 0.0], [0.0, 0.0, 29.84]], "sites_fractional": [["Si", 0.9622, 0.9709, 0.451], ["Si", 0.2801, 0.2727, 0.4536], ["Si", 0.9723, 0.4587, 0.4543], ["Si", 0.2681, 0.7664, 0.4548], ["Si", 0.4709, 0.9767, 0.4575], ["Si", 0.7552, 0.2623, 0.4539], ["Si", 0.4726, 0.4938, 0.4583], ["Si", 0.76, 0.7641, 0.4611], ["Si", 0.1239, 0.3674, 0.4098], ["Si", 0.3797, 0.1251, 0.4098], ["Si", 0.1173, 0.8683, 0.4111], ["Si", 0.3727, 0.6279, 0.4085], ["Si", 0.6189, 0.3828, 0.4129], ["Si", 0.8627, 0.1209, 0.4086], ["Si", 0.6182, 0.8685, 0.4138], ["Si", 0.8706, 0.6205, 0.4153], ["Si", 0.9972, 0.2436, 0.3644], ["Si", 0.2465, 0.9991, 0.3659], ["Si", 0.9954, 0.7423, 0.3656], ["Si", 0.2463, 0.4989, 0.3646], ["Si", 0.5025, 0.2522, 0.3649], ["Si", 0.7405, 0.9934, 0.3647], ["Si", 0.5006, 0.7486, 0.3641], ["Si", 0.7476, 0.5013, 0.366], ["Si", 0.125, 0.125, 0.319], ["Si", 0.375, 0.375, 0.319], ["Si", 0.125, 0.625, 0.319], ["Si", 0.375, 0.875, 0.319], ["Si", 0.625, 0.125, 0.319], ["Si", 0.875, 0.375, 0.319], ["Si", 0.625, 0.625, 0.319], ["Si", 0.875, 0.875, 0.319], ["Si", 0.0, 0.0, 0.2734], ["Si", 0.25, 0.25, 0.2734], ["Si", 0.0, 0.5, 0.2734], ["Si", 0.25, 0.75, 0.2734], ["Si", 0.5, 0.0, 0.2734], ["Si", 0.75, 0.25, 0.2734], ["Si", 0.5, 0.5, 0.2734], ["Si", 0.75, 0.75, 0.2734], ["Si", 0.125, 0.375, 0.2279], ["Si", 0.375, 0.125, 0.2279], ["Si", 0.125, 0.875, 0.2279], ["Si", 0.375, 0.625, 0.2279], ["Si", 0.625, 0.375, 0.2279], ["Si", 0.875, 0.125, 0.2279], ["Si", 0.625, 0.875, 0.2279], ["Si", 0.875, 0.625, 0.2279], ["Si", 0.0, 0.25, 0.1823], ["Si", 0.25, 0.0, 0.1823], ["Si", 0.0, 0.75, 0.1823], ["Si", 0.25, 0.5, 0.1823], ["Si", 0.5, 0.25, 0.1823], ["Si", 0.75, 0.0, 0.1823], ["Si", 0.5, 0.75, 0.1823], ["Si", 0.75, 0.5, 0.1823], ["Si", 0.125, 0.125, 0.1367], ["Si", 0.375, 0.375, 0.1367], ["Si", 0.125, 0.625, 0.1367], ["Si", 0.375, 0.875, 0.1367], ["Si", 0.625, 0.125, 0.1367], ["Si", 0.875, 0.375, 0.1367], ["Si", 0.625, 0.625, 0.1367], ["Si", 0.875, 0.875, 0.1367], ["Si", 0.0018, 0.0027, 0.0898], ["Si", 0.2511, 0.2473, 0.0906], ["Si", 0.003, 0.5031, 0.0923], ["Si", 0.2472, 0.7511, 0.0907], ["Si", 0.5024, 0.9995, 0.0885], ["Si", 0.7507, 0.2469, 0.0903], ["Si", 0.5046, 0.4998, 0.0918], ["Si", 0.7453, 0.7539, 0.0915], ["Si", 0.1356, 0.386, 0.0471], ["Si", 0.3729, 0.1223, 0.0424], ["Si", 0.1289, 0.8818, 0.043], ["Si", 0.3791, 0.6263, 0.0482], ["Si", 0.63, 0.3767, 0.0451], ["Si", 0.8782, 0.1268, 0.0422], ["Si", 0.6299, 0.8746, 0.0402], ["Si", 0.8769, 0.6333, 0.0494], ["Si", 0.9942, 0.2805, 0.005], ["Si", 0.2763, 0.9743, 0.9931], ["Si", 0.9855, 0.7674, 0.0028], ["Si", 0.2868, 0.4833, 0.0005], ["Si", 0.4844, 0.2695, 0.0022], ["Si", 0.781, 0.9773, 0.9948], ["Si", 0.4791, 0.7614, 0.9998], ["Si", 0.7802, 0.4893, 0.0047], ["Hf", 0.1054, 0.6395, 0.7252], ["O", 0.2531, 0.5486, 0.6982], ["Hf", 0.0355, 0.4226, 0.8304], ["O", 0.1549, 0.8652, 0.8304], ["O", 0.5157, 0.0145, 0.6062], ["O", 0.2268, 0.4711, 0.5692], ["Hf", 0.9279, 0.9768, 0.6973], ["Hf", 0.702, 0.5658, 0.8119], ["O", 0.685, 0.3985, 0.7817], ["O", 0.5306, 0.0173, 0.8839], ["O", 0.5432, 0.2089, 0.9578], ["O", 0.0172, 0.5223, 0.5999], ["O", 0.8792, 0.0405, 0.758], ["O", 0.2701, 0.6926, 0.6097], ["O", 0.0465, 0.4975, 0.7656], ["Hf", 0.4419, 0.6502, 0.8945], ["O", 0.7729, 0.0907, 0.5771], ["O", 0.5202, 0.2645, 0.5744], ["Hf", 0.2538, 0.2002, 0.6815], ["O", 0.9545, 0.7565, 0.8915], ["O", 0.2333, 0.0099, 0.9412], ["Hf", 0.1261, 0.143, 0.9083], ["O", 0.0451, 0.2479, 0.8599], ["O", 0.9889, 0.037, 0.8927], ["O", 0.3252, 0.5222, 0.8682], ["O", 0.4549, 0.1817, 0.7806], ["O", 0.8031, 0.848, 0.7117], ["Hf", 0.4832, 0.3676, 0.6262], ["Hf", 0.6556, 0.431, 0.7129], ["Hf", 0.9139, 0.1418, 0.6092], ["O", 0.5266, 0.9855, 0.683], ["B", 0.7756, 0.2227, 0.698], ["O", 0.7447, 0.017, 0.9426], ["O", 0.4787, 0.8188, 0.8657], ["O", 0.2402, 0.2073, 0.5007], ["Hf", 0.1807, 0.5371, 0.6349], ["O", 0.5171, 0.023, 0.5061], ["O", 0.6369, 0.0384, 0.7861], ["Hf", 0.1579, 0.0705, 0.5327], ["O", 0.9014, 0.3248, 0.5972], ["O", 0.9611, 0.2858, 0.7838], ["O", 0.8474, 0.4806, 0.8465], ["O", 0.8451, 0.3323, 0.698], ["Hf", 0.4849, 0.9998, 0.7506], ["Hf", 0.1929, 0.9114, 0.7616], ["O", 0.8985, 0.9256, 0.8295], ["O", 0.5655, 0.2711, 0.8588], ["O", 0.304, 0.0645, 0.7313], ["O", 0.1204, 0.0786, 0.7879], ["O", 0.0728, 0.1904, 0.5712], ["O", 0.8967, 0.3923, 0.988], ["O", 0.6711, 0.2262, 0.7224], ["O", 0.6639, 0.3795, 0.6456], ["O", 0.2116, 0.2899, 0.7373], ["Hf", 0.061, 0.3879, 0.5582], ["O", 0.8677, 0.356, 0.4676], ["O", 0.0952, 0.6061, 0.8407], ["O", 0.7846, 0.2776, 0.9188], ["O", 0.0222, 0.0337, 0.4954], ["Hf", 0.0277, 0.3394, 0.7234], ["O", 0.4629, 0.7596, 0.5639], ["O", 0.2646, 0.1078, 0.8603], ["B", 0.3143, 0.4704, 0.8268], ["O", 0.6044, 0.5996, 0.7483], ["Hf", 0.1468, 0.8642, 0.6325], ["Hf", 0.642, 0.1695, 0.9053], ["O", 0.4799, 0.4459, 0.6971], ["O", 0.0277, 0.4836, 0.6807], ["O", 0.8861, 0.8685, 0.9764], ["Hf", 0.6581, 0.7319, 0.6946], ["O", 0.8633, 0.8714, 0.4706], ["O", 0.0337, 0.4629, 0.9032], ["O", 0.0542, 0.6864, 0.9656], ["O", 0.3067, 0.9247, 0.6495], ["O", 0.8121, 0.7141, 0.8], ["O", 0.264, 0.7365, 0.7468], ["O", 0.587, 0.5903, 0.8594], ["O", 0.2743, 0.7535, 0.8969], ["O", 0.0332, 0.4775, 0.5039], ["O", 0.3825, 0.3727, 0.9871], ["O", 0.7063, 0.7184, 0.5091], ["O", 0.4955, 0.5614, 0.5075], ["Hf", 0.273, 0.1897, 0.7948], ["O", 0.0665, 0.2286, 0.9613], ["Hf", 0.1362, 0.6232, 0.9114], ["O", 0.7612, 0.5751, 0.686], ["O", 0.6929, 0.8744, 0.8649], ["Hf", 0.6352, 0.225, 0.8015], ["Hf", 0.4038, 0.5989, 0.7316], ["O", 0.7504, 0.5403, 0.9541], ["Hf", 0.6244, 0.6493, 0.5638], ["O", 0.0326, 0.7871, 0.7588], ["B", 0.4946, 0.0641, 0.6483], ["Hf", 0.6089, 0.1259, 0.5495], ["Hf", 0.4523, 0.8303, 0.626], ["Hf", 0.8569, 0.9078, 0.8987], ["O", 0.2452, 0.6889, 0.501], ["O", 0.3608, 0.9388, 0.7985], ["O", 0.9783, 0.9717, 0.63], ["O", 0.7648, 0.5599, 0.5874], ["Hf", 0.3427, 0.6152, 0.55], ["O", 0.2584, 0.547, 0.9525], ["O", 0.7754, 0.1544, 0.8404], ["O", 0.3819, 0.8697, 0.9848], ["O", 0.5121, 0.6869, 0.9539], ["O", 0.4835, 0.5293, 0.5935], ["O", 0.8212, 0.1264, 0.6725], ["O", 0.3701, 0.3861, 0.4693], ["B", 0.5726, 0.9054, 0.8722], ["Hf", 0.8522, 0.4367, 0.9142], ["O", 0.3524, 0.8867, 0.4691], ["O", 0.3734, 0.514, 0.7901], ["Hf", 0.9493, 0.1198, 0.82], ["O", 0.2815, 0.3565, 0.6443], ["O", 0.0691, 0.2008, 0.6745], ["Hf", 0.8507, 0.4732, 0.6339], ["O", 0.6923, 0.2101, 0.4986], ["O", 0.4384, 0.1756, 0.6565], ["O", 0.0846, 0.7052, 0.6627], ["O", 0.6362, 0.7589, 0.6262], ["O", 0.1802, 0.9288, 0.5709], ["Hf", 0.7575, 0.8978, 0.7803], ["O", 0.5934, 0.838, 0.7519], ["Hf", 0.9973, 0.7551, 0.8249], ["O", 0.4693, 0.7226, 0.6843], ["O", 0.2334, 0.368, 0.8229], ["O", 0.1061, 0.9394, 0.7002], ["Hf", 0.3089, 0.9196, 0.8647]]}, "definitions": "The barrier for holes is the channel's valence edge less the insulator's, and that for electrons is the insulator's conduction edge less the channel's. By our own rule, the glass's valence edge passes over one filled level for every 20 anions, which in oxides usually puts it 0.2 to 0.7 eV under the highest, and with nitrogen can put it further. Its conduction edge passes over up to as many empty levels that are spread over fewer than ten atoms.", "run_times": ["r²SCAN and HSE06 on the channel's crystal in our DFT code (8 atoms): 26 s on 16 vCPUs (Intel Xeon).", "melt, quench and vibrations of the glass with PET-MAD, 6 runs (103 atoms): 1,745 to 2,161 s each on 4 vCPUs (AMD EPYC).", "r²SCAN relaxation of the glass in our DFT code, 6 runs (103 atoms): 133 to 695 s each on 16 vCPUs (AMD EPYC, Intel Xeon).", "levels of the glass in our DFT code, once with HSE06 and twice with dielectric-dependent PBE0, 6 runs (103 atoms): 471 to 980 s each on 16 vCPUs (AMD EPYC).", "melt and quench of the insulator on the channel with PET-MAD, 10 runs (216 atoms): 718 to 1,140 s each on 16 vCPUs (Intel Xeon).", "r²SCAN relaxation of the stack in our DFT code, 10 runs (216 atoms): 165 to 324 s each on 16 vCPUs (AMD EPYC, Intel Xeon)."]}